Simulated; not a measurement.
{"formula": "Hg3S2F2", "space_group": "I2_13", "property": "relaxed structure and formation energy", "method": {"name": "r²SCAN", "program": "dft", "known_error": "On compounds other than oxides and halides in our tests, it missed measured formation enthalpies by 0.06 eV per atom and volumes by 1.6% on average. Its competing phases and elements may have used any of our builds. Put on one zero, their energies agreed within 0.13 meV per atom in nine of ten, but about one magnetic run in fifty ended in another state."}, "notes": ["A learned potential took the relaxation's first steps, and DFT finished it. No distortion of lower symmetry was looked for, except any that an order of spins or orbitals brings, so the crystal may be unstable against one.", "The values with spin–orbit coupling rest on a further run, with no atom moved. All the others leave it out.", "The hull is built from a list of measured and predicted phases of these elements, in the same method. Most of those were relaxed by a learned potential and then loosely by DFT, which in a few left the potential's cell as it was.", "Our list of phases has no other structure of this formula, so none was compared.", "The gap in r²SCAN is typically 20 to 30% too narrow, by our tests."], "structure": {"cell": {"a": 8.183}, "sites": [["Hg", "12b", 0.3278, 0, 0.25], ["S", "8a", 0.2887, 0.2887, 0.2887], ["F", "8a", 0.033, 0.033, 0.033]], "relaxed_in": "r²SCAN", "before_relaxation": {"source": "a measured one from the Crystallography Open Database", "space_group": "I2_13", "cell": {"a": 8.14}, "sites": [["Hg", "12b", 0.328, 0, 0.25], ["S", "8a", 0.288, 0.288, 0.288], ["F", "8a", 0.04, 0.04, 0.04]]}}, "values": {"formation_energy_eV_per_atom": -0.899, "energy_above_hull_meV_per_atom": 0, "cohesive_energy_eV_per_atom": 2.19, "band_gap_eV": 2.42, "gap_is_direct": false, "least_direct_gap_eV": 2.67, "density_g_per_cm3": 8.53, "volume_Å3_per_atom": 19.57, "magnetic_order": "none", "formation_energy_with_spin_orbit_eV_per_atom": -0.899, "band_gap_with_spin_orbit_eV": 2.39, "least_direct_gap_with_spin_orbit_eV": 2.58, "dimensions_of_bonding": 3, "is_polar": false, "nearest_neighbours_Å": {"Hg–S": 2.4, "Hg–F": 2.59}, "neighbours": {"Hg": "2 S at 2.40 Å and 4 F (2 at 2.59 and 2 at 3.01 Å)", "S": "3 Hg at 2.40 Å", "F": "6 Hg (3 at 2.59 and 3 at 3.01 Å)"}, "shortest_distances_of_other_pairs_Å": {"Hg–Hg": 3.43}, "lowest_mixture_of_other_formulas": [{"formula": "Hg4SF6", "space_group": "P4_2/nmc", "share_of_atoms": 0.524, "formation_energy_eV_per_atom": -1.399, "structure_is_by_analogy": true}, {"formula": "HgS", "space_group": "P3_221", "share_of_atoms": 0.476, "formation_energy_eV_per_atom": -0.24, "structure_is_from": "the Materials Project"}], "energy_above_that_mixture_meV_per_atom": -52}, "measured": ["Measured at an unlisted temperature: a = 8.140 Å (Puff et al., Naturwissenschaften 55, 298, 1968; COD 1528807). The relaxed volume is 1.6% larger. In the measured cell, the relaxed fractional coordinates put every atom within 0.10 Å of its measured place.", "Measured: density 8.68 g/cm³ (powder, X-ray density).", "Measured: density 8.64 g/cm³ (powder, pycnometry).", "Measured: density 8.68 g/cm³ (cubic, calculated from lattice parameter, X-ray density).", "Measured: volume 19.26 Å³/atom (diffraction)."], "notes_on_the_results": {"notes": ["Through its 2 S and 4 F, Hg shares faces with 4 Hg, edges with 2 Hg, and corners with 8 Hg (Hg–F–Hg 110 to 145°).", "The formation energy is relative to solid Hg, orthorhombic S₈ and F₂ molecules.", "The relaxed crystal is itself among the listed phases, one from the Materials Project, and the Materials Project or the COD lists a sample in its space group.", "No moments survive from a start with parallel spins.", "The band gap is indirect, from N to Γ. The least direct gap lies at Γ."]}, "run_times": {"relaxation_and_ground_state": ["r²SCAN single point, 2 runs (14 atoms): 6 s (3×3×3 k-mesh) and 12 s (32 k-points, spin-polarised) on 4 vCPUs (AMD EPYC).", "r²SCAN relaxation (14 atoms, 32 k-points, 7 steps): 17 s on 4 vCPUs (AMD EPYC).", "r²SCAN relaxation (14 atoms, 6×6×6 k-mesh, 2 steps): 8 s on 16 vCPUs (AMD EPYC).", "r²SCAN single point with band energies, 2 runs (14 atoms, 32 k-points): 13 s (bands at 16 k-points) and 15 s (bands at 21 k-points) on 4 vCPUs (AMD EPYC).", "r²SCAN+SOC single point with band energies (14 atoms, 3×3×3 k-mesh, bands at 7 k-points): 9 s on 16 vCPUs (AMD EPYC).", "Together these used 8.7 vCPU-minutes."]}}